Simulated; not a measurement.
{"formula": "BaAlUO5", "space_group": "C2/c", "property": "relaxed structure and formation energy", "method": {"name": "r²SCAN+U (U = 1 eV on uranium)", "program": "dft", "known_error": "On oxides and halides of Ce and uranium in our tests, it missed measured formation enthalpies by 0.04 eV per atom on average."}, "notes": ["A learned potential took the relaxation's first steps, and DFT finished it. No distortion of lower symmetry was looked for, except any that an order of spins or orbitals brings, so the crystal may be unstable against one.", "The values with spin–orbit coupling rest on a further run, with no atom moved and the spins started along c. All the others leave it out.", "The hull is built from a list of measured and predicted phases of these elements, in the same method. Most of those were relaxed by a learned potential and then loosely by DFT, which in a few left the potential's cell as it was.", "The energies of the metals with a U, and of O₂, F₂ and Cl₂, each have a shift that is fitted to measured formation enthalpies.", "A label such as O1 counts that element's sites, in the structure's order.", "The formation energy is relative to bcc Ba, fcc Al, uranium's fitted energy and O₂'s fitted energy.", "Our list of phases has no other structure of this formula, so none was compared.", "The moments on uranium are the spins alone, without the orbital moment, which opposes the spin and is usually as large or larger. The real moments on uranium, and their order, may be quite different, or they may vanish.", "Uranium has no stable isotope, so this crystal is radioactive.", "The formation energy isn't corrected for spin–orbit coupling.", "In our tests on UO₂, CeO₂ and CeF₃, the gap in r²SCAN+U was about 1 to 3 eV too narrow (against the measured gaps in Chen and Kaltsoyannis, J. Phys. Chem. C 126, 11426, 2022; Lukens et al., Chemical Science, 2023; and Itoh et al., Journal of Luminescence, 2009).", "With spin–orbit coupling a gap in r²SCAN+U is usually too narrow, so it needn't be nearer the real one than the gap without.", "r²SCAN+U can choose the wrong magnetic order, or give one to a crystal that really has none."], "caution": "Some of these results are doubtful; see the notes after them.", "structure": {"cell": {"a": 7.234, "b": 9.736, "c": 7.899, "beta": 113.51}, "sites": [["Ba", "4e", 0, 0.338, 0.25], ["Al", "4e", 0, 0.6879, 0.25], ["U", "4a", 0, 0, 0], ["O", "4e", 0, 0.0732, 0.25], ["O", "8f", 0.0912, 0.2056, 0.6153], ["O", "8f", 0.1897, 0.4269, 0.8972]], "relaxed_in": "r²SCAN+U (U = 1 eV on uranium)", "before_relaxation": {"source": "a calculated one from the Alexandria database", "space_group": "C2/c", "cell": {"a": 7.324, "b": 9.804, "c": 7.982, "beta": 114.01}, "sites": [["Ba", "4e", 0, 0.3364, 0.25], ["Al", "4e", 0, 0.6877, 0.25], ["U", "4a", 0, 0, 0], ["O", "4e", 0, 0.0701, 0.25], ["O", "8f", 0.0881, 0.206, 0.6132], ["O", "8f", 0.1919, 0.4278, 0.8944]]}}, "values": {"formation_energy_eV_per_atom": -3.444, "energy_above_hull_meV_per_atom": 50, "band_gap_eV": 2.63, "gap_is_direct": true, "least_direct_gap_eV": 2.63, "density_g_per_cm3": 6.28, "volume_Å3_per_atom": 15.94, "magnetic_order": "antiferromagnetic", "kind_of_order_is_decided_in_this_method": true, "net_moment_μB_per_formula_unit": 0.0, "band_gap_with_spin_orbit_eV": 2.25, "dimensions_of_bonding": 3, "is_polar": false, "nearest_neighbours_Å": {"Al–O": 1.79, "U–O": 2.1, "Ba–O": 2.58}, "neighbours": {"Ba": "9 O (7 at 2.58 to 2.98 and 2 at 3.67 Å) and 1 Al at 3.41 Å [2 more O at 3.89 Å]", "Al": "4 O at 1.79 Å [AlO₄ tetrahedron, angles 103 to 112°]", "U": "6 O (2 at 2.10, 2 at 2.18 and 2 at 2.19 Å) [UO₆ octahedron, angles 86 to 94°]", "O1": "2 U at 2.10 Å (140° apart) and 1 Ba at 2.58 Å", "O2": "1 Al at 1.79 Å, 1 U at 2.19 Å and 2 Ba at 2.75 and 2.98 Å", "O3": "1 Al at 1.79 Å, 1 U at 2.18 Å and 2 Ba at 2.68 and 3.67 Å"}, "shortest_distances_of_other_pairs_Å": {"Al–U": 3.62, "Ba–U": 3.71, "U–U": 3.95}, "lowest_mixture_of_other_formulas": [{"formula": "Ba2U2O7", "space_group": "Imma", "share_of_atoms": 0.587, "formation_energy_eV_per_atom": -3.538, "structure_is_from": "the Materials Project"}, {"formula": "Ba7Al64O103", "space_group": "P-62m", "share_of_atoms": 0.34, "formation_energy_eV_per_atom": -3.412, "structure_is_from": "the Materials Project"}, {"formula": "BaU4O11", "space_group": "P6_322", "share_of_atoms": 0.073, "formation_energy_eV_per_atom": -3.521, "structure_is_by_analogy": true}], "energy_above_that_mixture_meV_per_atom": 50}, "notes_on_the_results": {"notes": ["Through its 9 O, Ba shares edges with 4 Ba, 3 Al and 4 U, and corners with 2 Al and 2 U. Through its 4 O, Al shares edges with 3 Ba, and corners with 2 Ba and 4 U. Through its 6 O, U shares edges with 4 Ba, and corners with 2 Ba, 4 Al and 2 U (U–O–U 140°).", "Occupations of the f shells' natural orbitals, out of 1 for each spin, with U = 1 eV on uranium: U, majority 1.00, 0.24, 0.22, 0.20, 0.08 × 2, 0.07 and minority 0.19, 0.17, 0.15, 0.08 × 2, 0.07, 0.00. These 5f orbitals are found without spin–orbit coupling, which would mix them, so the real states are combinations of them.", "The electrons with a U may settle in several states, and this is the lowest that a search found in this cell.", "The band gap is direct, at Γ."]}, "run_times": {"relaxation_and_ground_state": ["The learned potential PET-OMat, first guess at the structure, which DFT may not use (16 atoms): 7 s on 4 vCPUs (AMD EPYC).", "r²SCAN+U single point, 9 runs (16 atoms): from 18 s (45 k-points, light settings) to 57 s (3×3×3 k-mesh, spin-polarised, light settings) on 4 vCPUs (Intel Xeon), summing to 5.2 min.", "r²SCAN+U single point, 9 runs (spin-polarised): from 10 s (32 atoms, 24 k-points, light settings) to 68 s (16 atoms, 180 k-points) on 16 vCPUs, summing to 3.7 min.", "r²SCAN+U search for the lowest filling of the orbitals, 2 runs (16 atoms, 12 k-points, spin-polarised, light settings): 17 s to 2.5 min each on 4 vCPUs (Intel Xeon).", "r²SCAN+U relaxation (16 atoms, 45 k-points, spin-polarised, 8 steps): 80 s on 16 vCPUs (Intel Xeon).", "r²SCAN+U single point with band energies, 3 runs (16 atoms, spin-polarised): from 14 s (24 k-points, bands at 14 k-points) to 2.2 min (180 k-points, bands at 179 k-points) on 16 vCPUs (Intel Xeon), summing to 3.8 min.", "r²SCAN+U+SOC single point with band energies, 2 runs (16 atoms, 24 k-points): 83 s (bands at 14 k-points) and 6.2 min (with a search for the band edges over many further k-points) on 16 vCPUs (Intel Xeon).", "Together these used 4.9 vCPU-hours."]}}